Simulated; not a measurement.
{"material": "amorphous Ti₆₁W₁₈Co₁₅Mo₆", "nominal_atomic_percent": {"Co": 15.0, "Mo": 6.0, "Ti": 61.0, "W": 18.0}, "how_its_cells_were_made": "The learned potential PET-OMat-S 1.0 cooled 6 melts of about 100 atoms (starting temperature 2000 to 2200 K) at 16 to 47 K/ps, with its pressure corrected to DFT's, to 45% of their starting temperature, and then to 300 K in a few ps. VASP, in r²SCAN at one k-point, with collinear spin from a ferromagnetic start, then relaxed each glass's atoms and volume at 0 K. So fast a quench leaves more disorder than a real glass has, and the composition may really crystallise or unmix.", "cell": "Number 1 of 6. One cell's values scatter about the glass's.", "atoms_in_the_cell": {"Co": 14, "Mo": 6, "Ti": 60, "W": 18}, "structure": {"method": "A learned potential's quench, relaxed in r²SCAN by VASP.", "cubic_cell_side_angstrom": 11.569, "positions_angstrom": {"Co": [[2.27, 9.27, 3.1], [5.95, 10.57, 6.16], [1.19, 4.55, 5.82], [8.23, 2.11, 11.54], [0.1, 8.72, 4.55], [7.0, 4.31, 0.64], [5.68, 0.27, 8.72], [2.35, 7.79, 7.88], [2.27, 9.99, 0.51], [8.64, 10.08, 10.16], [9.46, 5.52, 3.46], [10.15, 10.16, 6.09], [9.94, 10.52, 3.49], [4.58, 4.1, 8.87]], "Mo": [[10.1, 0.81, 5.3], [0.76, 6.24, 10.99], [7.7, 4.72, 5.77], [8.07, 6.38, 1.32], [4.82, 8.24, 6.52], [2.8, 3.4, 10.94]], "Ti": [[3.33, 7.24, 3.13], [4.21, 10.44, 10.57], [1.55, 10.95, 9.37], [9.92, 8.2, 2.8], [8.88, 2.64, 6.97], [10.33, 4.92, 5.56], [7.91, 11.57, 7.06], [7.98, 9.93, 4.78], [3.57, 10.91, 4.95], [10.57, 0.3, 8.26], [7.66, 7.0, 4.05], [9.71, 7.96, 11.42], [4.6, 4.09, 1.53], [4.5, 9.66, 1.62], [2.07, 5.33, 1.41], [1.8, 2.02, 4.7], [0.74, 10.96, 4.55], [9.38, 9.13, 8.26], [2.93, 5.74, 9.57], [9.25, 3.49, 1.52], [0.57, 6.54, 3.87], [7.53, 3.94, 9.8], [11.21, 9.92, 10.63], [0.13, 3.92, 3.27], [9.56, 5.27, 10.7], [3.28, 5.88, 6.73], [5.52, 2.51, 10.73], [3.65, 7.33, 0.23], [6.56, 8.59, 11.36], [0.05, 2.66, 6.75], [5.37, 8.86, 4.1], [9.85, 7.68, 5.73], [0.19, 3.42, 0.19], [3.67, 10.15, 7.8], [4.81, 7.7, 9.08], [2.8, 3.17, 7.35], [1.64, 0.83, 0.11], [5.86, 11.44, 3.31], [6.53, 9.8, 8.8], [6.28, 2.48, 7.9], [5.64, 5.65, 10.81], [7.95, 0.82, 9.71], [1.02, 8.03, 1.37], [2.05, 8.49, 10.1], [2.42, 8.45, 5.47], [6.79, 4.38, 3.34], [0.42, 4.67, 8.75], [3.56, 1.2, 9.25], [4.46, 2.15, 3.75], [1.85, 0.54, 7.0], [8.63, 0.74, 2.74], [9.94, 2.81, 9.45], [6.05, 5.56, 7.74], [6.47, 11.42, 0.32], [9.16, 5.54, 7.94], [9.04, 10.55, 0.79], [0.48, 9.45, 7.3], [7.29, 7.85, 6.81], [7.01, 1.79, 5.0], [2.94, 4.59, 4.1]], "W": [[4.22, 1.14, 0.98], [6.53, 2.14, 1.92], [2.52, 0.13, 2.64], [7.32, 9.15, 2.27], [0.11, 10.47, 1.82], [11.38, 1.37, 2.4], [2.25, 2.75, 2.1], [10.53, 0.95, 11.35], [7.73, 7.18, 9.45], [4.67, 1.09, 6.41], [0.53, 6.68, 6.66], [9.26, 2.9, 4.15], [5.66, 6.84, 1.96], [5.08, 3.81, 5.82], [5.27, 6.21, 4.9], [11.06, 7.24, 9.03], [10.79, 5.85, 1.46], [0.94, 2.06, 9.31]]}}, "density": {"method": "The volume that VASP's r²SCAN gave after the learned potential's quench.", "known_error": "Against 31 measured amorphous metals it was 3% high on average, and its root-mean-square error in a change was 9%.", "g_per_cm3": 8.13}}